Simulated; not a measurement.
{"formula": "Ba2CaGa2P4", "space_group": "C2/m", "property": "Seebeck coefficient against doping and temperature", "of": {"carriers": "holes"}, "method": {"name": "Boltzmann equation at a constant relaxation time, on r²SCAN's bands with spin–orbit coupling and without rVV10", "program": "The DFT code and BoltzTraP2 26.3.1", "known_error": "In our tests on 18 doped crystals with gaps under 1 eV in r²SCAN, it missed 76 measured coefficients by 24 μV/K in the median, and nine in ten by under 100."}, "notes": ["BoltzTraP2 interpolated the bands from 459 k-points that symmetry leaves distinct, and misses further points near the edges by about 2 meV.", "The undoped values hang on the gap, and the coefficient above all on the assumption that electrons and holes have the same relaxation time. At 300 K they hold only for a perfect crystal, since a real one's defects can outnumber so few carriers. At 300 K the coefficient can be tens of μV/K off, since the sums count no state over 18 kT from the Fermi level.", "Each mass is that of one parabolic band with as many holes and the same conductivity or Seebeck coefficient. Those are of the holes alone, and count the undoped crystal's own among them.", "The values without an axis are for grains of all orientations side by side. In so low a symmetry the axes are the conductivity's principal ones, which are found anew at each doping and temperature.", "While one sign of carrier conducts, the coefficient depends on how the relaxation time changes with energy, and not on its length. The second set of values has scattering in proportion to the density of states, which in doped crystals missed measurements by more, nearly always falling short, and sometimes had the wrong sign.", "The highest power factor is sought among the dopings of 10¹⁷ to 10²¹ per cm³ that give the coefficient the carriers' own sign, and leave the Fermi level within 0.5 eV of the gap.", "Doping only moves the Fermi level in the static crystal's bands, which is crude at 10²¹ per cm³. Phonon drag and polarons are left out, and whether the crystal can be so doped or so heated isn't calculated."], "caution": "Some of these results are doubtful; see the notes after them.", "structure": {"cell": {"a": 15.546, "b": 4.024, "c": 7.554, "beta": 109.68}, "sites": [["Ba", "4i", 0.1253, 0, 0.549], ["Ca", "2a", 0, 0, 0], ["Ga", "4i", 0.3331, 0, 0.0229], ["P", "4i", 0.2109, 0, 0.1758], ["P", "4i", 0.4757, 0, 0.2511]], "relaxed_in": "r²SCAN+rVV10", "starting_structure": "a calculated one from the Alexandria database"}, "values": {"net_doping_per_cm3": [1e+18, 1e+19, 1e+20, 1e+21], "seebeck_coefficient_microvolt_per_K": {"300 K": [618, 420, 228, 61], "600 K": [66, 466, 296, 108], "900 K": [-130, 39, 314, 141]}, "seebeck_coefficient_with_scattering_by_density_of_states_microvolt_per_K": {"300 K": [559, 362, 178, 48], "600 K": [-360, 298, 260, 91], "900 K": [-295, -257, 209, 122]}, "seebeck_coefficient_by_axis_microvolt_per_K": {"best conducting": {"300 K": [618, 420, 229, 62], "600 K": [-143, 489, 297, 108], "900 K": [-256, -126, 331, 141]}, "second": {"300 K": [619, 421, 228, 64], "600 K": [490, 444, 298, 112], "900 K": [329, 399, 296, 144]}, "third": {"300 K": [613, 415, 221, 42], "600 K": [112, 455, 280, 88], "900 K": [-67, 94, 303, 130]}}, "conductivity_over_relaxation_time_1e18_per_ohm_m_s": {"300 K": [0.038, 0.38, 3.7, 31], "600 K": [0.097, 0.34, 3.2, 27], "900 K": [0.91, 0.84, 2.9, 25]}, "conductivity_over_relaxation_time_by_axis_1e18_per_ohm_m_s": {"best conducting": {"300 K": [0.056, 0.56, 5.5, 46], "600 K": [0.18, 0.49, 4.7, 41], "900 K": [2.0, 1.6, 4.2, 37]}, "second": {"300 K": [0.049, 0.49, 4.9, 40], "600 K": [0.089, 0.45, 4.2, 36], "900 K": [0.53, 0.73, 3.9, 33]}, "third": {"300 K": [0.0087, 0.087, 0.85, 6.0], "600 K": [0.019, 0.07, 0.67, 5.0], "900 K": [0.15, 0.15, 0.55, 4.4]}}, "undoped_seebeck_coefficient_microvolt_per_K": {"300 K": -287, "600 K": -187, "900 K": -147}, "undoped_seebeck_coefficient_with_scattering_by_density_of_states_microvolt_per_K": {"300 K": -782, "600 K": -409, "900 K": -296}, "undoped_seebeck_coefficient_by_axis_microvolt_per_K": {"best conducting": {"300 K": -535, "600 K": -341, "900 K": -266}, "second": {"300 K": 397, "600 K": 337, "900 K": 316}, "third": {"300 K": -209, "600 K": -132, "900 K": -84}}, "undoped_conductivity_over_relaxation_time_1e18_per_ohm_m_s": {"300 K": 0.00031, "600 K": 0.11, "900 K": 0.93}, "undoped_conductivity_over_relaxation_time_by_axis_1e18_per_ohm_m_s": {"best conducting": {"300 K": 0.00064, "600 K": 0.23, "900 K": 2.1}, "second": {"300 K": 0.00022, "600 K": 0.066, "900 K": 0.52}, "third": {"300 K": 6.5e-05, "600 K": 0.02, "900 K": 0.16}}, "undoped_carriers_of_each_sign_per_cm3": {"300 K": 2500000000000000.0, "600 K": 9.6e+17, "900 K": 9.3e+18}, "fermi_level_below_the_valence_band_top_eV": {"300 K": [-0.12, -0.06, 0.01, 0.12], "600 K": [-0.27, -0.18, -0.05, 0.11], "900 K": [-0.32, -0.28, -0.13, 0.09]}, "conductivity_mass_in_electron_masses": {"300 K": [0.74, 0.74, 0.75, 0.92], "600 K": [0.86, 0.87, 0.88, 1.0], "900 K": [0.99, 1.0, 1.0, 1.1]}, "seebeck_mass_in_electron_masses": {"300 K": [2.6, 2.6, 2.6, 2.1], "600 K": [2.3, 2.3, 2.3, 2.0], "900 K": [2.1, 2.1, 2.1, 1.9]}, "highest_power_factor_over_relaxation_time_1e10_W_per_m_K2_s": {"300 K": 22, "600 K": 40, "900 K": 52}, "doping_at_that_power_factor_per_cm3": {"300 K": 3e+20, "600 K": 4e+20, "900 K": 6e+20}, "seebeck_coefficient_at_that_power_factor_microvolt_per_K": {"300 K": 154, "600 K": 175, "900 K": 178}, "gap_of_these_bands_eV": 0.49}, "ground_state": {"method": "r²SCAN+rVV10", "program": "dft", "energy_above_hull_meV_per_atom": 0, "magnetic_order": "none"}, "notes_on_the_results": {"notes": ["The undoped crystal's own electrons and holes change the coefficient by 10 μV/K or more up to 10¹⁹ per cm³ at 600 K and up to 10²⁰ at 900 K, and the second set's often at heavier doping and lower temperature too. Those values, of which some even have their sign reversed, hang on the gap, and on giving electrons and holes the same relaxation time. r²SCAN usually makes a gap too narrow. HSE06 gives these bands a gap of 0.86 eV.", "The bands have a gap of 0.49 eV, against a gap of 0.49 eV without spin–orbit coupling.", "Within 0.3 eV of their top, the valence bands have maxima at a point near k = (0.99, 0.11, 0) (2 valleys), at the zone-boundary point k = (1, 0, −0.5) (one valley, 0.01 eV lower) and at a point near k = (0.33, 0, 0) (2 valleys, 0.16 eV lower). Here k is in the reciprocal axes of the conventional cell. Valleys with a barrier of under 15 meV between them count as one.", "The remaining notes are on the crystal's structure and ground state.", "In r²SCAN+rVV10, a gap as narrow as this crystal's is often half the real one, or less."]}, "run_times": {"this_property": ["r²SCAN single point, 2 runs (9 atoms): 6 s (48 k-points) and 16 s (200 k-points) on 4 vCPUs (AMD EPYC).", "r²SCAN single point with band energies (9 atoms, 108 k-points, bands at 179 k-points): 10 s on 16 vCPUs (AMD EPYC).", "r²SCAN single point with band energies, 2 runs (9 atoms, 108 k-points): 10 s (bands at 49 k-points) and 16 s (bands at 26 k-points) on 4 vCPUs (AMD EPYC).", "r²SCAN+SOC single point with band energies, 3 runs (9 atoms, 96 k-points): from 18 s (bands at 58 k-points) to 47 s (bands at 256 k-points) on 16 vCPUs (AMD EPYC), summing to 1.7 min.", "BoltzTraP2, band interpolation and Boltzmann transport (9 atoms, 7 bands, 459 irreducible k-points): 6 s on 4 vCPUs (AMD EPYC).", "BoltzTraP2, band interpolation and search for valleys (9 atoms, 7 bands, 459 irreducible k-points): 4 s on 4 vCPUs (AMD EPYC).", "Together these used 33 vCPU-minutes."]}}